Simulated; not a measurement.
{"formula": "Na2MnTiS4", "space_group": "P2/m", "property": "lattice thermal conductivity", "of": {"temperature_K": 600}, "method": {"name": "the phonons' Boltzmann equation with three-phonon, four-phonon and isotope scattering but none by electrons or spins, and wave-like tunnelling between branches, on forces from r²SCAN", "program": "The DFT code, phono3py 4.13 and FourPhonon 1.3, with our own scripts for the force constants", "known_error": "In our tests near 300 K, some in PBEsol, crystals that were too anharmonic for this method or had imaginary modes came out at 0.3 to 4 times the measured value."}, "notes": ["The crystal is taken as perfectly ordered, and any mixing of its elements on one kind of site, as in a solid solution, would usually lower the conductivity, and greatly if their masses differ widely.", "An element's sites are numbered in the order in which the structure lists them.", "The supercells' electrons are smeared by 0.2 eV, which weakens any anomaly that comes from the Fermi surface.", "Wavevectors q are in the reciprocal axes of the conventional cell.", "The remaining notes are on the crystal's structure and ground state.", "Without a U, r²SCAN can turn an insulating sulfide or selenide with moments into a metal, as r²SCAN did GaV₄S₈ in our tests, though most such metals had no gap in HSE06 either.", "r²SCAN can give a metal moments that are too large, or that the real one lacks, and can choose the wrong order."], "caution": "Some of these results are doubtful; see the notes after them.", "structure": {"cell": {"a": 6.424, "b": 3.599, "c": 6.85, "beta": 108.45}, "sites": [["Na", "1a", 0, 0, 0], ["Na", "1e", 0.5, 0.5, 0], ["Mn", "1f", 0, 0.5, 0.5], ["Ti", "1g", 0.5, 0, 0.5], ["S", "2m", 0.243, 0, 0.7043], ["S", "2n", 0.2763, 0.5, 0.2863]], "relaxed_in": "r²SCAN", "starting_structure": "a calculated one, made by putting other elements into a structure from the Materials Project or the Crystallography Open Database and relaxing it with the learned potential PET-OMat"}, "values": {"conductivity_W_per_m_K": null}, "ground_state": {"method": "r²SCAN", "program": "dft", "energy_above_hull_meV_per_atom": 8, "magnetic_order": "ferromagnetic", "kind_of_order_is_decided_in_this_method": false}, "notes_on_the_results": {"notes": ["The conductivity isn't settled, since in displacements as large as thermal motion's at 600 K the cubic forces are 30.3% of the harmonic ones, and we trust force constants of the lattice at rest only up to 30%. The fitted force constants give no imaginary phonon.", "Its phonons' widths are on average 13.6% of their frequencies, where we trust this perturbation theory only up to 8%. The solution itself came to 1.08 W/(m K), as a mean over directions. That and the figures below may be far off, and count as no values. In our tests, crystals that were too anharmonic mostly came out at 0.4 to 0.9 times their measured conductivities, but CuI at 4 times. The force constants were fitted to the forces in 178 randomly displaced supercells, without the long-range forces of Born charges, which need a gap.", "By direction, the solution came to 0.95 W/(m K) along a, 1.42 along b and 0.85 along c.", "The forces are those of the ferromagnetic state that was calculated, at 0 K. Heat that the spins carry is left out, and so is their scattering of phonons. That scattering would lower the lattice's part, above all where the spins are disordered. In r²SCAN the crystal has no gap, or one of under 0.1 eV. Heat that electrons carry, which is most of a good metal's, is left out, and so is their scattering of phonons. In our test, InAs, InSb and black phosphorus, whose calculated gaps are under 0.1 eV, came within 13% of their measured conductivities. Cu, TiC and θ-TaN came within 15% of the lattice's part in published calculations that have that scattering, but W was 4 times as high. Al was about 2 to 3.5 times as high as published even without it. TiN, HfN, TaC and NbC, which were checked for their high values, were 4 to 9 times as high as published lattice parts.", "The heat capacity is 2.16 MJ/(m³ K). In displacements as large as classical thermal motion's, the cubic forces are 30% of the harmonic ones. The strongest bonds set that figure, which says little of a loosely held atom. Over all the modes, most of which carry little heat, the phonons' widths are on average 13.6% of their frequencies. Four-phonon collisions make 22% of the scattering of those that carry the heat.", "Half of the heat is carried by phonons below 65 cm⁻¹, and nine tenths below 190, in a spectrum that reaches 357. Half is carried by free paths of over 2.7 nm, in modes that hold 1.3% of the heat capacity. Half is carried by phonons that are faster than 2.8 km/s, and half by those that live longer than 1.0 ps. These medians follow whichever modes still carry the heat, so more scattering can raise them.", "By frequency, in steps of 25 cm⁻¹ from zero, the shares of the heat are 12, 26, 18, 12, 7, 6, 6, 4, 3 and 2%, with 4% above 250. By branch, counted from the lowest at each wavevector, the first 6 carry 22, 24, 23, 3, 3 and 2%, and the other 18 together 23%.", "These are the 8 modes with the largest shares of the heat on this mesh of 1,377 wavevectors, each with its number of equivalent wavevectors, its frequency, speed and lifetime, and their joint share: branch 3 at q = (0, 0, 1/9), ×2, 31 cm⁻¹, 5.4 km/s, 12 ps, 3.9%; branch 3 at q = (1/9, 0, 0), ×2, 35 cm⁻¹, 5.7 km/s, 7.9 ps, 3.0%; branch 1 at q = (0, 1/17, 0), ×2, 16 cm⁻¹, 2.9 km/s, 26 ps, 2.5%; branch 2 at q = (1/9, 0, −1/9), ×2, 23 cm⁻¹, 3.3 km/s, 16 ps, 2.0%; branch 1 at q = (1/9, 0, −1/9), ×2, 20 cm⁻¹, 2.9 km/s, 19 ps, 1.9%; branch 3 at q = (1/9, 1/17, −1/9), ×4, 48 cm⁻¹, 5.3 km/s, 2.5 ps, 1.4%; branch 1 at q = (0, 1/17, 1/9), ×4, 24 cm⁻¹, 3.1 km/s, 7.6 ps, 1.4%; branch 3 at q = (1/9, 1/17, 0), ×4, 48 cm⁻¹, 5.8 km/s, 1.9 ps, 1.2%. The modes nearest Γ also stand for the longer waves that the mesh misses, so their shares, and those of the lowest frequencies, depend on the mesh. The four-phonon rates are sampled at random, so the lifetime and share of a mode that is scattered mostly that way can be far off.", "It would be 20% higher without four-phonon scattering, the same with one isotope of each element, and the same by relaxation times, which treat every collision as resisting the flow. Tunnelling between modes gives 41% of it, or 0.44 W/(m K), which is left out of the shares of the heat above. Our own correction for the longest sound waves, which phono3py's mesh samples poorly, gives 7% of the conductivity. In grains of 100 nm, whose walls scatter every phonon, it is 1.01 W/(m K), or 94% as much. That includes 0.44 W/(m K) of tunnelling, which was calculated again with the walls' scattering added to the modes' widths. Of the heat in those grains, tunnelling aside, half is carried below 74 cm⁻¹ and nine tenths below 196, and the lowest three branches carry 65%. With tunnelling, the conductivity within such a grain is 0.88 W/(m K) along a, 1.36 along b and 0.77 along c. Tunnelling isn't calculated again for the mean values without four-phonon scattering and with one isotope of each element, but is held at 0.44 W/(m K).", "By the fitted force constants, the lowest optical mode at Γ is 98 cm⁻¹, moving the atoms mostly along b, with 47% of its kinetic energy on Ti, 24% on Mn, 17% on S (10% on S1) and 13% on Na; and the lowest mode of the waves that double the cell, at q = (0, 0, 1/2), is 61 cm⁻¹, moving the atoms mostly along a, with 43% of its kinetic energy on S (23% on S1 and 20% on S2), 33% on Mn and 25% on Ti. A mode can be low because its atoms are heavy, so these shares needn't show which atom is held most loosely.", "At 600 K its phonons are strongly damped. Heat then also shifts their frequencies, which is left out, and can change the value by a third or more.", "A separate calculation of its harmonic spectrum, by frozen waves, found no imaginary mode at its own wavevectors.", "The remaining notes are on the crystal's structure and ground state.", "The magnetic order is undecided, since the lowest states are too close to rank with confidence."]}, "run_times": {"this_property": ["Drawing of randomly displaced supercells: 2 s on 4 vCPUs (AMD EPYC).", "r²SCAN single point, 182 runs (spin-polarised): from 12 s (24 atoms, 48 k-points) to 2.4 min (40 atoms, 42 k-points) on 16 vCPUs, summing to 2.1 h.", "phono3py and FourPhonon, phonon Boltzmann transport with three-phonon scattering and randomly sampled four-phonon processes, after a fit of force constants to given forces (8 atoms, 1,377 three-phonon q-points): 6.2 min on 16 vCPUs (Intel Xeon).", "Together these used 36 vCPU-hours."]}}